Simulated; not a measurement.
{"series": "the step H in the O vacancy → the vacancy + H on a nearby anion, in a cell of charge +1, at the O vacancy of amorphous Al₂O₃ in a stack of Al₂O₃ on Ge(001), by its depth at interface 1, the upper (001) face of Ge under Al₂O₃", "what_changes": "its depth, and with it the local bonds and strain, which differ from site to site", "about": "These values are gathered from the members' own records, and the series may have further members that aren't given here. A pair of members is compared in the methods that have both. The methods disagree on it if two put it in opposite orders, each by more than any stated margin, and it's otherwise too close to tell if one is within that margin. Signs are counted likewise. A percentage is null where the mean size is within the margin. Agreement between methods doesn't show that they're right.", "quantities": [{"quantity": "the barrier from the start, in eV", "methods_and_checks": ["Plane-wave PAW DFT, with waves that fade out about a cutoff of 510 eV and end at 561, the one k-point (¼, ¼, ¼) and 0.01 eV of Gaussian smearing. A learned potential proposed each route, and r²SCAN and HSE06 each relaxed its ends and its elastic band, unless a member's note says otherwise. The other hybrids are single points on HSE06's path, and the other functionals on r²SCAN's. Each member has its own lowest route, so the partner atoms can differ, as well as what the series changes. A route has a start and an end. Each is this route's own local minimum, with the reactants or the products side by side, and their lowest form can lie well under it. Against 10 measured activation energies of H₂'s reaction with dangling bonds and of the H's loss, with zero-point terms, HSE06 was 0.35 eV off on average (16% of their size). That missed our marks, but beat predicting no change between like cases. The others' mean misses were: HISS 0.36 eV (17%), r²SCAN 0.39 eV (18%). At the Si and Ge of a channel, its barriers counted from H₂ in the gas were on average 0.33 eV too low (21%), and its energies to free an H atom 0.48 eV too high (18%). Some of the measured barriers count from H₂ dissolved in the oxide, which could move that first error by 0.1 eV (6%) either way. Those are all in Si, SiGe, SiC or SiO₂, and no other material's, passivant's or step's energy was checked. "], "members": [{"member": "at a depth of 0.4 Å (O97, which was bonded to two Ge and one Al)", "note": "The two functionals' paths differ, so only the values on HSE06's, whose climbed top is the lower, are given here. In HSE06 and r²SCAN the program warned that an end may lie above its minimum, which would make the barrier from it too low. In HSE06 and r²SCAN an atom over 5 Å away moves by over 0.4 Å between the ends, so the energies may include a change in the stack itself. In HSE06 the path passes a well of at least 0.85 eV, so it is more than one step, and only one of its tops was climbed. In HSE06 the path dips at least 0.85 eV under its end on that side of the top, so the barrier from that dip is higher. In r²SCAN another route's end, with the products placed otherwise, lies 0.42 eV under this one's, so the barrier from there is that much higher. HSE06's band came to another top than r²SCAN's, with an atom over 0.7 Å away. So their barriers differ by the route as well as by the functional, and the top's vibrations aren't those of HSE06's. An H lies between its bonds at only one of HSE06's and r²SCAN's tops. So r²SCAN's zero-point terms may not suit the hybrids' barriers, and neither the hybrids' rates nor an isotope ratio is given.", "HSE06": 1.4, "HISS": 1.69}, {"member": "at a depth of 2.5 Å (O206, which was bonded to two Al)", "note": "The two functionals' paths differ, so only the values on HSE06's, whose climbed top is the lower, are given here. In HSE06 the program warned that an end may lie above its minimum, which would make the barrier from it too low. In HSE06 and r²SCAN the path passes a well of at least 0.32 eV, so it is more than one step, and only one of its tops was climbed. In HSE06 the path dips at least 0.18 eV under its start on that side of the top, so the barrier from that dip is higher. In HSE06 the path dips at least 0.32 eV under its end on that side of the top, so the barrier from that dip is higher. HSE06's band came to another top than r²SCAN's, with an atom over 0.4 Å away. So their barriers differ by the route as well as by the functional, and the top's vibrations aren't those of HSE06's.", "HSE06": 2.18, "HISS": 2.33}, {"member": "at a depth of 6.0 Å (O140, which was bonded to three Al)", "note": "The two functionals' paths differ, so only the values on HSE06's, whose climbed top is the lower, are given here. In HSE06 the program warned that an end may lie above its minimum, which would make the barrier from it too low. In HSE06 the path passes a well of at least 0.42 eV, so it is more than one step, and only one of its tops was climbed. In HSE06 the path dips at least 0.42 eV under its start on that side of the top, so the barrier from that dip is higher. In HSE06 the path dips at least 0.29 eV under its end on that side of the top, so the barrier from that dip is higher. HSE06's band came to another top than r²SCAN's, with an atom over 0.4 Å away. So their barriers differ by the route as well as by the functional, and the top's vibrations aren't those of HSE06's."}]}, {"quantity": "the reverse barrier, in eV", "methods_and_checks": ["Plane-wave PAW DFT, with waves that fade out about a cutoff of 510 eV and end at 561, the one k-point (¼, ¼, ¼) and 0.01 eV of Gaussian smearing. A learned potential proposed each route, and r²SCAN and HSE06 each relaxed its ends and its elastic band, unless a member's note says otherwise. The other hybrids are single points on HSE06's path, and the other functionals on r²SCAN's. Each member has its own lowest route, so the partner atoms can differ, as well as what the series changes. A route has a start and an end. Each is this route's own local minimum, with the reactants or the products side by side, and their lowest form can lie well under it. Against 10 measured activation energies of H₂'s reaction with dangling bonds and of the H's loss, with zero-point terms, HSE06 was 0.35 eV off on average (16% of their size). That missed our marks, but beat predicting no change between like cases. The others' mean misses were: HISS 0.36 eV (17%), r²SCAN 0.39 eV (18%). At the Si and Ge of a channel, its barriers counted from H₂ in the gas were on average 0.33 eV too low (21%), and its energies to free an H atom 0.48 eV too high (18%). Some of the measured barriers count from H₂ dissolved in the oxide, which could move that first error by 0.1 eV (6%) either way. Those are all in Si, SiGe, SiC or SiO₂, and no other material's, passivant's or step's energy was checked. "], "members": [{"member": "at a depth of 0.4 Å (O97, which was bonded to two Ge and one Al)", "note": "The two functionals' paths differ, so only the values on HSE06's, whose climbed top is the lower, are given here. In HSE06 and r²SCAN the program warned that an end may lie above its minimum, which would make the barrier from it too low. In HSE06 and r²SCAN an atom over 5 Å away moves by over 0.4 Å between the ends, so the energies may include a change in the stack itself. In HSE06 the path passes a well of at least 0.85 eV, so it is more than one step, and only one of its tops was climbed. In HSE06 the path dips at least 0.85 eV under its end on that side of the top, so the barrier from that dip is higher. In r²SCAN another route's end, with the products placed otherwise, lies 0.42 eV under this one's, so the barrier from there is that much higher. HSE06's band came to another top than r²SCAN's, with an atom over 0.7 Å away. So their barriers differ by the route as well as by the functional, and the top's vibrations aren't those of HSE06's. An H lies between its bonds at only one of HSE06's and r²SCAN's tops. So r²SCAN's zero-point terms may not suit the hybrids' barriers, and neither the hybrids' rates nor an isotope ratio is given.", "HSE06": 0.61, "HISS": 0.64}, {"member": "at a depth of 2.5 Å (O206, which was bonded to two Al)", "note": "The two functionals' paths differ, so only the values on HSE06's, whose climbed top is the lower, are given here. In HSE06 the program warned that an end may lie above its minimum, which would make the barrier from it too low. In HSE06 and r²SCAN the path passes a well of at least 0.32 eV, so it is more than one step, and only one of its tops was climbed. In HSE06 the path dips at least 0.18 eV under its start on that side of the top, so the barrier from that dip is higher. In HSE06 the path dips at least 0.32 eV under its end on that side of the top, so the barrier from that dip is higher. HSE06's band came to another top than r²SCAN's, with an atom over 0.4 Å away. So their barriers differ by the route as well as by the functional, and the top's vibrations aren't those of HSE06's.", "HSE06": 0.13, "HISS": 0.12}, {"member": "at a depth of 6.0 Å (O140, which was bonded to three Al)", "note": "The two functionals' paths differ, so only the values on HSE06's, whose climbed top is the lower, are given here. In HSE06 the program warned that an end may lie above its minimum, which would make the barrier from it too low. In HSE06 the path passes a well of at least 0.42 eV, so it is more than one step, and only one of its tops was climbed. In HSE06 the path dips at least 0.42 eV under its start on that side of the top, so the barrier from that dip is higher. In HSE06 the path dips at least 0.29 eV under its end on that side of the top, so the barrier from that dip is higher. HSE06's band came to another top than r²SCAN's, with an atom over 0.4 Å away. So their barriers differ by the route as well as by the functional, and the top's vibrations aren't those of HSE06's.", "HSE06": 0.53, "HISS": 0.53}], "agreement": {"margin": 0.05, "HISS against HSE06": {"on_each_member's_sign": {"agree": 3, "disagree": 0}, "on_each_pair's_order": {"agree": 3, "disagree": 0}, "mean_difference": 0.00667, "mean_absolute_difference_as_percent_of_the_mean_size": 3.1, "mean_absolute_difference_in_changes_between_members_as_percent_of_their_mean_size": 8.3}}}, {"quantity": "the reaction energy, in eV", "methods_and_checks": ["Plane-wave PAW DFT, with waves that fade out about a cutoff of 510 eV and end at 561, the one k-point (¼, ¼, ¼) and 0.01 eV of Gaussian smearing. A learned potential proposed each route, and r²SCAN and HSE06 each relaxed its ends and its elastic band, unless a member's note says otherwise. The other hybrids are single points on HSE06's path, and the other functionals on r²SCAN's. Each member has its own lowest route, so the partner atoms can differ, as well as what the series changes. A route has a start and an end. Each is this route's own local minimum, with the reactants or the products side by side, and their lowest form can lie well under it. Against 10 measured activation energies of H₂'s reaction with dangling bonds and of the H's loss, with zero-point terms, HSE06 was 0.35 eV off on average (16% of their size). That missed our marks, but beat predicting no change between like cases. The others' mean misses were: HISS 0.36 eV (17%), r²SCAN 0.39 eV (18%). At the Si and Ge of a channel, its barriers counted from H₂ in the gas were on average 0.33 eV too low (21%), and its energies to free an H atom 0.48 eV too high (18%). Some of the measured barriers count from H₂ dissolved in the oxide, which could move that first error by 0.1 eV (6%) either way. Those are all in Si, SiGe, SiC or SiO₂, and no other material's, passivant's or step's energy was checked. "], "members": [{"member": "at a depth of 0.4 Å (O97, which was bonded to two Ge and one Al)", "note": "In HSE06 and r²SCAN the program warned that an end may lie above its minimum, which would make the barrier from it too low. In HSE06 and r²SCAN an atom over 5 Å away moves by over 0.4 Å between the ends, so the energies may include a change in the stack itself. In HSE06 the path passes a well of at least 0.85 eV, so it is more than one step, and only one of its tops was climbed. In HSE06 the path dips at least 0.85 eV under its end on that side of the top, so the barrier from that dip is higher. In r²SCAN another route's end, with the products placed otherwise, lies 0.42 eV under this one's, so the barrier from there is that much higher. HSE06's band came to another top than r²SCAN's, with an atom over 0.7 Å away. So their barriers differ by the route as well as by the functional, and the top's vibrations aren't those of HSE06's. An H lies between its bonds at only one of HSE06's and r²SCAN's tops. So r²SCAN's zero-point terms may not suit the hybrids' barriers, and neither the hybrids' rates nor an isotope ratio is given.", "HSE06": 0.79, "HISS": 1.05, "r²SCAN": 0.81}, {"member": "at a depth of 2.5 Å (O206, which was bonded to two Al)", "note": "In HSE06 the program warned that an end may lie above its minimum, which would make the barrier from it too low. In HSE06 and r²SCAN the path passes a well of at least 0.32 eV, so it is more than one step, and only one of its tops was climbed. In HSE06 the path dips at least 0.18 eV under its start on that side of the top, so the barrier from that dip is higher. In HSE06 the path dips at least 0.32 eV under its end on that side of the top, so the barrier from that dip is higher. HSE06's band came to another top than r²SCAN's, with an atom over 0.4 Å away. So their barriers differ by the route as well as by the functional, and the top's vibrations aren't those of HSE06's.", "HSE06": 2.05, "HISS": 2.21, "r²SCAN": 2.23}, {"member": "at a depth of 6.0 Å (O140, which was bonded to three Al)", "note": "In HSE06 the program warned that an end may lie above its minimum, which would make the barrier from it too low. In HSE06 the path passes a well of at least 0.42 eV, so it is more than one step, and only one of its tops was climbed. In HSE06 the path dips at least 0.42 eV under its start on that side of the top, so the barrier from that dip is higher. In HSE06 the path dips at least 0.29 eV under its end on that side of the top, so the barrier from that dip is higher. HSE06's band came to another top than r²SCAN's, with an atom over 0.4 Å away. So their barriers differ by the route as well as by the functional, and the top's vibrations aren't those of HSE06's.", "HSE06": 2.01, "HISS": 2.18, "r²SCAN": 2.17}], "agreement": {"margin": 0.05, "all methods": {"on_each_member's_sign": {"agree": 3, "disagree": 0}, "on_each_pair's_order": {"agree": 2, "disagree": 0, "too_close_to_tell": 1}}, "HISS against HSE06": {"on_each_member's_sign": {"agree": 3, "disagree": 0}, "on_each_pair's_order": {"agree": 2, "disagree": 0, "too_close_to_tell": 1}, "mean_difference": 0.197, "mean_absolute_difference_as_percent_of_the_mean_size": 12.2, "mean_absolute_difference_in_changes_between_members_as_percent_of_their_mean_size": 7.9}, "r²SCAN against HSE06": {"on_each_member's_sign": {"agree": 3, "disagree": 0}, "on_each_pair's_order": {"agree": 2, "disagree": 0, "too_close_to_tell": 1}, "mean_difference": 0.12, "mean_absolute_difference_as_percent_of_the_mean_size": 7.4, "mean_absolute_difference_in_changes_between_members_as_percent_of_their_mean_size": 12.7}}}]}